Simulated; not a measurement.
{"formula": "MgZrIr2", "space_group": "P4/mmm", "property": "plasma frequency and Fermi velocity", "method": {"name": "r²SCAN", "program": "The DFT code and BoltzTraP2 26.3.1", "known_error": "In our tests on 28 metals, its plasma frequencies missed the measured ones by 13% in the median and were mostly too high, most of all in the magnets Fe and FeSn, at 1.7 and 2.6 times the measured."}, "caution": "Some of these results are doubtful; see the notes after them.", "values": {"plasma_frequency_eV": null, "rms_fermi_velocity_1e5_m_per_s": null, "resistivity_times_mean_free_path_1e-16_ohm_m2": null}, "structure": {"cell": {"a": 3.248, "c": 6.203}, "sites": [["Mg", "1a", 0, 0, 0], ["Zr", "1b", 0, 0, 0.5], ["Ir", "2h", 0.5, 0.5, 0.2475]], "relaxed_in": "r²SCAN", "starting_structure": "a calculated one from the Open Quantum Materials Database"}, "ground_state": {"method": "r²SCAN", "program": "dft", "energy_above_hull_meV_per_atom": 42, "magnetic_order": "none"}, "notes_on_the_results": {"notes": ["The sums over the Fermi surface are at 300 K, without spin–orbit coupling. The plasma frequency is Drude's, unscreened. All electrons are taken to have one mean free path λ, which isn't calculated. Correlations that make electrons heavier are left out. The figures below failed a check, so they are only a guide, and aren't given as values.", "The plasma frequency is 3.62 eV in the ab plane and 1.78 along c, with a root mean square of 3.13. The root-mean-square velocity is 4.35 × 10⁵ m/s. On their own k-mesh, these sums have 0.32 states per eV and atom at the Fermi level.", "The resistivity times λ is 19.5 × 10⁻¹⁶ Ω m² in the ab plane and 76.0 along c, with a harmonic mean of 26.0.", "These figures aren't quite converged: between the two densest k-meshes that were used, the lowest, the middle and the highest plasma frequency differ by 0.02, 0.15 and 0.15 eV, and their root mean square by 4%.", "These figures fail our check of the slopes at some points, where the interpolated ones are about 6% too shallow.", "The remaining notes are on the crystal's structure and ground state.", "The crystal lies 42 meV per atom above another structure of this formula, one from the Materials Project in space group Fm-3m."]}, "run_times": {"this_property": ["r²SCAN single point with band energies, 8 runs (4 atoms, 648 k-points): from 9 s (bands at 126 k-points) to 18 s (bands at 320 k-points) on 4 vCPUs (Intel Xeon), summing to 1.8 min.", "r²SCAN single point with band energies, 19 runs (4 atoms, 648 k-points): from 6 s to 15 s (both of those: bands at 970 k-points) on 16 vCPUs (Intel Xeon), summing to 3.0 min.", "BoltzTraP2, band interpolation and Boltzmann transport, 4 runs (4 atoms, 7 bands): from 12 s (126 irreducible k-points) to 27 s (1,800 irreducible k-points) on 4 vCPUs (AMD EPYC), summing to 73 s.", "BoltzTraP2, band interpolation and Boltzmann transport, 2 runs (4 atoms, 7 bands): 2.3 min (4,851 irreducible k-points) and 14 min (13,485 irreducible k-points) on 32 vCPUs (AMD EPYC).", "Together these used 9.6 vCPU-hours."]}}